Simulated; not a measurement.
{"formula": "Fe10O11F9", "space_group": "P1", "property": "relaxed structure and formation energy", "method": {"name": "r²SCAN+U (U = 2.5 eV on Fe)", "program": "dft", "known_error": "On oxides and halides with a U in our tests, it missed measured formation enthalpies by 0.03 eV per atom and volumes by 1% on average. Its competing phases and elements may have used any of our builds. Put on one zero, their energies agreed within 0.13 meV per atom in nine of ten, but about one magnetic run in fifty ended in another state."}, "notes": ["A learned potential took the relaxation's first steps, and DFT finished it. No distortion of lower symmetry was looked for, except any that an order of spins or orbitals brings, so the crystal may be unstable against one.", "The hull is built from a list of measured and predicted phases of these elements, in the same method. Most of those were relaxed by a learned potential and then loosely by DFT, which in a few left the potential's cell as it was.", "The energies of the metals with a U, and of O₂, F₂ and Cl₂, each have a shift that is fitted to measured formation enthalpies.", "In our tests on fluorides of Cr and Co, the method favoured the metal's higher valence by about 0.2 eV per metal atom, which bears on the energy above the hull.", "A label such as Fe1 counts that element's sites, in the structure's order.", "The formation energy is relative to Fe's fitted energy, O₂'s fitted energy and F₂'s fitted energy.", "Its gap is called direct or indirect in the zone of the magnetic cell, which is twice as large as the crystal's primitive cell and folds its bands.", "In our tests on oxides, the gap in r²SCAN with a U missed measured ones by 0.5 eV on average, and was about as often too wide as too narrow.", "r²SCAN+U can choose the wrong magnetic order, or give one to a crystal that really has none."], "caution": "Some of these results are doubtful; see the notes after them.", "structure": {"cell": {"a": 4.652, "b": 4.646, "c": 15.119, "alpha": 89.7, "beta": 89.55, "gamma": 88.81}, "sites": [["Fe", "1a", 0, 0, 0], ["Fe", "1a", 0.0035, 0.9932, 0.2014], ["Fe", "1a", 0.0255, 0.9424, 0.4008], ["Fe", "1a", 0.0692, 0.9409, 0.7996], ["Fe", "1a", 0.4846, 0.4292, 0.6973], ["Fe", "1a", 0.4875, 0.4304, 0.8996], ["Fe", "1a", 0.4981, 0.4113, 0.306], ["Fe", "1a", 0.5023, 0.4094, 0.1017], ["Fe", "1a", 0.5667, 0.4777, 0.4938], ["Fe", "1a", 0.9899, 0.9932, 0.6003], ["O", "1a", 0.196, 0.1503, 0.1009], ["O", "1a", 0.1996, 0.1306, 0.3044], ["O", "1a", 0.2081, 0.1449, 0.6978], ["O", "1a", 0.208, 0.1457, 0.8997], ["O", "1a", 0.3156, 0.6507, 0.3983], ["O", "1a", 0.3335, 0.6363, 0.7988], ["O", "1a", 0.6907, 0.2558, 0.2035], ["O", "1a", 0.696, 0.2663, 0.9989], ["O", "1a", 0.7093, 0.2814, 0.5986], ["O", "1a", 0.7263, 0.2449, 0.3991], ["O", "1a", 0.8446, 0.779, 0.4978], ["F", "1a", 0.2276, 0.1686, 0.5014], ["F", "1a", 0.2949, 0.6458, 0.2005], ["F", "1a", 0.2958, 0.6547, 0.0015], ["F", "1a", 0.3163, 0.6702, 0.5978], ["F", "1a", 0.7176, 0.2354, 0.7987], ["F", "1a", 0.7971, 0.7577, 0.1004], ["F", "1a", 0.8064, 0.7446, 0.2972], ["F", "1a", 0.8169, 0.7539, 0.6999], ["F", "1a", 0.8153, 0.7511, 0.8994]], "relaxed_in": "r²SCAN+U (U = 2.5 eV on Fe)", "before_relaxation": {"source": "a calculated one from the Materials Project", "space_group": "P1", "cell": {"a": 4.743, "b": 4.744, "c": 15.388, "alpha": 89.99, "beta": 89.94, "gamma": 89.28}, "sites": [["Fe", "1a", 0, 0, 0], ["Fe", "1a", 0.0015, 0.9932, 0.2013], ["Fe", "1a", 0.0156, 0.9409, 0.4004], ["Fe", "1a", 0.0559, 0.9406, 0.7986], ["Fe", "1a", 0.4745, 0.4272, 0.6966], ["Fe", "1a", 0.4835, 0.4338, 0.9], ["Fe", "1a", 0.488, 0.4171, 0.3074], ["Fe", "1a", 0.5046, 0.4114, 0.1029], ["Fe", "1a", 0.5464, 0.4756, 0.4942], ["Fe", "1a", 0.9742, 0.9839, 0.599], ["O", "1a", 0.1837, 0.1546, 0.101], ["O", "1a", 0.189, 0.1361, 0.3022], ["O", "1a", 0.1899, 0.1367, 0.6966], ["O", "1a", 0.1984, 0.1401, 0.8989], ["O", "1a", 0.3169, 0.6431, 0.4015], ["O", "1a", 0.3207, 0.625, 0.7981], ["O", "1a", 0.6844, 0.2544, 0.2033], ["O", "1a", 0.6841, 0.2654, 0.9991], ["O", "1a", 0.6897, 0.2763, 0.5979], ["O", "1a", 0.712, 0.2492, 0.4012], ["O", "1a", 0.8243, 0.7748, 0.5016], ["F", "1a", 0.2089, 0.1609, 0.5023], ["F", "1a", 0.2936, 0.6477, 0.1999], ["F", "1a", 0.2941, 0.6532, 0.0008], ["F", "1a", 0.3032, 0.6607, 0.5991], ["F", "1a", 0.7039, 0.2386, 0.7983], ["F", "1a", 0.7937, 0.7593, 0.0997], ["F", "1a", 0.8038, 0.7478, 0.2974], ["F", "1a", 0.8039, 0.7516, 0.7005], ["F", "1a", 0.8072, 0.7519, 0.8986]]}}, "values": {"formation_energy_eV_per_atom": -2.011, "energy_above_hull_meV_per_atom": 38, "band_gap_eV": 0.29, "gap_is_direct": false, "least_direct_gap_eV": 0.31, "density_g_per_cm3": 4.6, "volume_Å3_per_atom": 10.89, "magnetic_order": "antiferromagnetic", "kind_of_order_is_decided_in_this_method": true, "net_moment_μB_per_formula_unit": 0.0, "dimensions_of_bonding": 3, "is_polar": true, "nearest_neighbours_Å": {"Fe–O": 1.85, "Fe–F": 2.02}, "neighbours": {"Fe1, Fe2, Fe4, Fe5, Fe6 and Fe8": "3 O at 1.86 to 1.94 Å and 3 F at 2.02 to 2.18 Å [FeO₃F₃ octahedron, uneven bonds, angles 79 to 109°]", "Fe3": "4 O at 1.85 to 1.96 Å and 2 F at 2.09 and 2.10 Å [FeO₄F₂ octahedron, uneven bonds, angles 81 to 101°]", "Fe7 and Fe9": "4 O at 1.92 to 2.02 Å and 2 F at 2.14 to 2.16 Å [FeO₄F₂ octahedron, angles 77 to 103°]", "Fe10": "3 O (1 at 1.85, 1 at 1.94 and 1 at 1.98 Å) and 3 F (1 at 2.03, 1 at 2.04 and 1 at 2.11 Å) [FeO₃F₃ octahedron, uneven bonds, angles 80 to 99°]", "O1, O2, O3, O4, O6, O7, O8, O9 and O11": "3 Fe at 1.85 to 1.98 Å", "O5 and O10": "3 Fe at 1.89 to 2.02 Å", "F1, F2, F3, F4, F5 and F7": "3 Fe at 2.02 to 2.16 Å", "F6, F8 and F9": "3 Fe at 2.04 to 2.18 Å"}, "shortest_distances_of_other_pairs_Å": {"Fe–Fe": 2.88}, "lowest_mixture_of_other_formulas": [{"formula": "Fe2O3", "space_group": "R-3c", "share_of_atoms": 0.583, "formation_energy_eV_per_atom": -1.703, "structure_is_from": "the Materials Project"}, {"formula": "FeF3", "space_group": "R-3c", "share_of_atoms": 0.4, "formation_energy_eV_per_atom": -2.638, "structure_is_from": "the Materials Project"}, {"formula": "O2", "share_of_atoms": 0.017}], "energy_above_that_mixture_meV_per_atom": 38}, "notes_on_the_results": {"notes": ["Through its 3 to 4 O and 2 to 3 F, each Fe shares edges with 2 Fe, and corners with 8 Fe (Fe–O/F–Fe 125 to 139°).", "No other structure of this formula was found to lie lower.", "Occupations of the d shells' natural orbitals, out of 1 for each spin, with U = 2.5 eV on Fe: Fe1, majority 1.00, 0.99 × 3, 0.98 and minority 0.24, 0.22, 0.13, 0.12, 0.08; Fe2, majority 0.99 × 4, 0.98 and minority 0.24, 0.23, 0.13, 0.12, 0.08; Fe3, majority 0.99 × 4, 0.79 and minority 0.35, 0.19 × 2, 0.13, 0.11; Fe4, majority 1.00, 0.99 × 3, 0.98 and minority 0.24, 0.23, 0.13 × 2, 0.08. Other sites are left out.", "The electrons with a U may settle in several states, and this is the lowest that a search found in this cell."]}, "run_times": {"relaxation_and_ground_state": ["The learned potential PET-OMat, first guess at the structure, which DFT may not use (30 atoms): 12 s on 4 vCPUs (AMD EPYC).", "r²SCAN+U single point, 72 runs: from 14 s (30 atoms, 32 k-points, spin-polarised) to 3.7 min (30 atoms, 128 k-points, spin-polarised) on 16 vCPUs, summing to 72 min.", "r²SCAN+U search for the lowest filling of the orbitals (30 atoms, 9 k-points, spin-polarised, light settings): 17 min on 4 vCPUs (Intel Xeon).", "r²SCAN+U search for the lowest filling of the orbitals (60 atoms, 12 k-points, spin-polarised, light settings): 64 s on 16 vCPUs (Intel Xeon).", "r²SCAN+U relaxation, 8 runs (spin-polarised): from 57 s to 4.2 min (both of those: 30 atoms, 60 k-points, 7 steps) on 16 vCPUs, summing to 18 min.", "r²SCAN+U single point with band energies, 3 runs (60 atoms, 56 k-points, spin-polarised): from 3.0 min (bands at 30 k-points) to 7.2 min (bands at 40 k-points) on 16 vCPUs, summing to 14 min.", "Together these used 29 vCPU-hours."]}}